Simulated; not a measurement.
{"formula": "Nb3SeS3", "space_group": "P6_3/m", "property": "plasma frequency and Fermi velocity", "method": {"name": "r²SCAN", "program": "The DFT code and BoltzTraP2 26.3.1", "known_error": "In our tests on 28 metals, its plasma frequencies missed the measured ones by 13% in the median and were mostly too high, most of all in the magnets Fe and FeSn, at 1.7 and 2.6 times the measured."}, "notes": ["BoltzTraP2 interpolated the bands from 252 irreducible k-points. The sums over the Fermi surface are at 300 K, without spin–orbit coupling. The plasma frequency is Drude's, unscreened. All electrons are taken to have one mean free path λ, which isn't calculated. Correlations that make electrons heavier are left out."], "caution": "Some of these results are doubtful; see the notes after them.", "values": {"plasma_frequency_eV": 1.6, "rms_fermi_velocity_1e5_m_per_s": 2.08, "resistivity_times_mean_free_path_1e-16_ohm_m2": 45.0, "lowest_plasma_frequency_eV": 0.76, "highest_plasma_frequency_eV": 2.55, "resistivity_times_mean_free_path_along_best_axis_1e-16_ohm_m2": 19.0, "resistivity_times_mean_free_path_along_worst_axis_1e-16_ohm_m2": 143}, "structure": {"cell": {"a": 9.824, "c": 3.442}, "sites": [["Nb", "6h", 0.4799, 0.104, 0.25], ["Se", "2c", "1/3", "2/3", 0.25], ["S", "6h", 0.3517, 0.2891, 0.25]], "relaxed_in": "r²SCAN", "starting_structure": "a calculated one, made by putting other elements into a structure from the Materials Project or the Crystallography Open Database and relaxing it with the learned potential PET-OMat"}, "ground_state": {"method": "r²SCAN", "program": "dft", "energy_above_hull_meV_per_atom": 38, "magnetic_order": "none"}, "notes_on_the_results": {"notes": ["The plasma frequency is 0.76 eV in the ab plane and 2.55 along c, with a root mean square of 1.60. On their own k-mesh, these sums have 0.46 states per eV and atom at the Fermi level.", "The resistivity times λ is 143 × 10⁻¹⁶ Ω m² in the ab plane and 19.0 along c, with a harmonic mean of 45.0.", "Its free electrons move almost only along one direction. Such a metal often opens a gap by a Peierls distortion, which needs a larger cell or less symmetry than the relaxation allows."]}, "run_times": {"this_property": ["r²SCAN single point with band energies, 5 runs (14 atoms, 192 k-points): from 8 s (bands at 40 k-points) to 26 s (bands at 320 k-points) on 16 vCPUs (AMD EPYC), summing to 85 s.", "BoltzTraP2, band interpolation and Boltzmann transport, 3 runs (14 atoms, 6 bands): from 4 s (40 irreducible k-points) to 4 s (252 irreducible k-points) on 4 vCPUs (AMD EPYC), summing to 12 s.", "Together these used 23 vCPU-minutes."]}}